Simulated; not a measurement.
{"formula": "RbPuSiSe4", "space_group": "P-1", "property": "magnetic ordering temperature, exchange couplings and magnons", "method": {"name": "r²SCAN linear response, with a classical Monte Carlo", "program": "The DFT code and UppASD 6.0.2", "known_error": "Our tests had too few crystals with such spins to give its error."}, "notes": ["These values belong to the calculated collinear order, which may well not be the real one, and another order would have others.", "The spins are turned slightly, with all the electrons free to relax, and the energy is mapped on E = −Σ J e·e over pairs of unit vectors, so a positive J favours parallel spins.", "The response is on a k-mesh of 40 points, with 292 empty bands and a smearing of 0.05 eV.", "The Curie–Weiss temperature is much rougher than an ordering temperature, and can have the wrong sign where couplings compete.", "With the same couplings, quantum spins S would have mean-field and Curie–Weiss temperatures (S + 1)/S times as large as these classical ones.", "The remaining notes are on the crystal's structure and ground state.", "A partly filled 5f shell has several states in r²SCAN, and a calculation can end in one that is up to 0.1 eV per atom above the lowest, with another gap and another ranking of the magnetic orders. An order of the 5f electrons can distort a crystal far more here than it really does: in our tests it strained a cubic one by 3.5%.", "r²SCAN puts the filled 5f levels of plutonium too high and the empty ones too low, so the real gap may be much wider than r²SCAN's.", "With spin–orbit coupling a gap in r²SCAN+rVV10 is usually too narrow, so it needn't be nearer the real one than the gap without.", "r²SCAN+rVV10 can choose the wrong magnetic order, or give one to a crystal that really has none."], "caution": "Some of these results are doubtful; see the notes after them.", "values": {"curie_temperature_K": null}, "structure": {"cell": {"a": 6.735, "b": 6.958, "c": 9.203, "alpha": 89.56, "beta": 71.43, "gamma": 84.86}, "sites": [["Rb", "2i", 0.2395, 0.2512, 0.0613], ["Pu", "2i", 0.2659, 0.2903, 0.5502], ["Si", "2i", 0.2861, 0.7492, 0.3219], ["Se", "2i", 0.0849, 0.767, 0.1679], ["Se", "2i", 0.0878, 0.7284, 0.5722], ["Se", "2i", 0.4766, 0.5155, 0.7303], ["Se", "2i", 0.4941, 0.9945, 0.2954]], "relaxed_in": "r²SCAN+rVV10", "starting_structure": "a calculated one from the Alexandria database"}, "ground_state": {"method": "r²SCAN+rVV10", "program": "dft", "energy_above_hull_meV_per_atom": 0, "magnetic_order": "ferromagnetic", "kind_of_order_is_decided_in_this_method": false}, "notes_on_the_results": {"notes": ["Because of the f moments of Pu, none of the figures below is given as a value.", "In this calculation it is an insulator. Its spins are Pu 5.01 μB, with what they induce around them. Spin–orbit coupling is left out, and the functional describes the f moments of Pu badly, so what follows may be far from the truth.", "The chief couplings in meV, each with the first atom's number of such neighbours: Pu–Pu +4.33 (1 at 4.37 Å), +0.92 (1 at 4.73 Å), +1.23 (1 at 4.80 Å), +0.39 (1 at 5.90 Å), +0.21 (2 at 6.73 Å), +0.09 (2 at 6.96 Å), +0.03 (2 at 9.52 Å).", "All of one atom's couplings add up to: Pu +7.58 meV. The model fades them out between 7 and 14 Å, and each sum is of the faded ones, though the chief couplings are given whole.", "In the model this order is stable against every small turn, so no spiral, canting or other order lies lower.", "In a classical Monte Carlo (UppASD) it orders at 12 K, against 29 K in mean field. The Curie–Weiss temperature is +29 K for these classical spins.", "Magnons, by UppASD's linear spin-wave theory without anisotropy: their band is 5.5 meV wide, and the stiffness D of ħω = Dq² is 5.9 meV Å², the geometric mean of three principal values that run from 1.0 to 16. That is an exchange stiffness A of 0.06 pJ/m.", "In our tests this response put near neighbours' couplings up to about 4 meV too far in favour of the order that it started from. With couplings as weak as these, that can decide whether the order is stable, and raise its temperature and its magnons' energies and speeds.", "The remaining notes are on the crystal's structure and ground state.", "The crystal's relaxation began in space group P2_1/m with 14 atoms in the primitive cell, and didn't keep that symmetry.", "The ground state's moments on plutonium are the spins alone, without the orbital moments that spin–orbit coupling brings. The real moments on plutonium, and their order, may be quite different, or they may vanish.", "The magnetic order is undecided, since an order that lay near or below parallel spins in rougher runs has no final run on this structure."]}, "run_times": {"this_property": ["r²SCAN single point (28 atoms, 24 k-points, spin-polarised, light settings): 2.7 min on 16 vCPUs (Intel Xeon).", "r²SCAN single point with exchange couplings (28 atoms, 40 k-points, spin-polarised): 30 min on 32 vCPUs (Intel Xeon).", "UppASD, classical Heisenberg Monte Carlo temperature scan with the model's ground state and spin waves (4 spins and 114 couplings per cell, supercells of some thousands of spins): 25 s on 16 vCPUs (AMD EPYC).", "Together these used 17 vCPU-hours."]}}